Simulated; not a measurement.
{"formula": "CaCuAsO4", "space_group": "Imma", "property": "Seebeck coefficient against doping and temperature", "of": {"carriers": "electrons"}, "method": {"name": "Boltzmann equation at a constant relaxation time, on r²SCAN's bands with spin–orbit coupling", "program": "The DFT code and BoltzTraP2 26.3.1", "known_error": "In our only tests with gaps over 1 eV in r²SCAN, on three oxides and TiCoSb, whose gaps reach 2.2 eV, it fell short of all 14 measured coefficients, typically by a third."}, "notes": ["BoltzTraP2 interpolated the bands from 167 k-points that symmetry leaves distinct, and misses further points near the edges by about 1 meV.", "Each mass is that of one parabolic band with as many electrons and the same conductivity or Seebeck coefficient.", "The values without an axis are for grains of all orientations side by side.", "While one sign of carrier conducts, the coefficient depends on how the relaxation time changes with energy, and not on its length. The second set of values has scattering in proportion to the density of states, which in doped crystals missed measurements by more, nearly always falling short, and sometimes had the wrong sign.", "The highest power factor is sought among the dopings of 10¹⁷ to 10²¹ per cm³ that give the coefficient the carriers' own sign, and leave the Fermi level within 0.5 eV of the gap.", "Doping only moves the Fermi level in the static crystal's bands, which is crude at 10²¹ per cm³. Phonon drag and polarons are left out, and whether the crystal can be so doped or so heated isn't calculated.", "The remaining notes are on the crystal's structure and ground state.", "r²SCAN binds monovalent Cu in oxides too weakly against divalent Cu and the metal, by about 0.1 eV for each Cu atom in our test against measurement. So it makes Cu₂O unstable against CuO and Cu, though the real one is stable.", "r²SCAN puts Cu's and Ag's filled d levels too high, so such a compound's gap is typically 0.8 to 1.5 eV too narrow, and can close."], "caution": "Some of these results are doubtful; see the notes after them.", "values": {"net_doping_per_cm3": [1e+18, 1e+19, 1e+20, 1e+21], "seebeck_coefficient_microvolt_per_K": {"300 K": [-465, -271, -102, -24], "600 K": [-554, -357, -170, -48], "900 K": [-606, -408, -217, -72]}, "seebeck_coefficient_with_scattering_by_density_of_states_microvolt_per_K": {"300 K": [-418, -227, -74, -9], "600 K": [-508, -312, -132, -18], "900 K": [-558, -360, -172, -29]}, "seebeck_coefficient_by_axis_microvolt_per_K": {"a": {"300 K": [-464, -270, -102, -25], "600 K": [-553, -356, -170, -51], "900 K": [-606, -408, -217, -79]}, "b": {"300 K": [-474, -279, -110, -28], "600 K": [-566, -369, -182, -55], "900 K": [-621, -423, -231, -82]}, "c": {"300 K": [-463, -268, -100, -21], "600 K": [-549, -352, -166, -41], "900 K": [-599, -401, -210, -60]}}, "conductivity_over_relaxation_time_1e18_per_ohm_m_s": {"300 K": [0.037, 0.37, 3.7, 32], "600 K": [0.037, 0.37, 3.6, 31], "900 K": [0.036, 0.36, 3.5, 31]}, "conductivity_over_relaxation_time_by_axis_1e18_per_ohm_m_s": {"a": {"300 K": [0.036, 0.36, 3.5, 30], "600 K": [0.035, 0.35, 3.4, 30], "900 K": [0.034, 0.34, 3.3, 30]}, "b": {"300 K": [0.021, 0.21, 2.2, 25], "600 K": [0.022, 0.22, 2.3, 25], "900 K": [0.023, 0.23, 2.4, 25]}, "c": {"300 K": [0.055, 0.55, 5.3, 40], "600 K": [0.053, 0.52, 5.1, 39], "900 K": [0.05, 0.5, 4.8, 38]}}, "undoped_seebeck_coefficient_microvolt_per_K": {"900 K": -456}, "undoped_seebeck_coefficient_with_scattering_by_density_of_states_microvolt_per_K": {"900 K": -926}, "undoped_seebeck_coefficient_by_axis_microvolt_per_K": {"a": {"900 K": 90}, "b": {"900 K": -856}, "c": {"900 K": -952}}, "undoped_conductivity_over_relaxation_time_1e18_per_ohm_m_s": {"900 K": 9.6e-05}, "undoped_conductivity_over_relaxation_time_by_axis_1e18_per_ohm_m_s": {"a": {"900 K": 0.00013}, "b": {"900 K": 5.1e-05}, "c": {"900 K": 0.0001}}, "undoped_carriers_of_each_sign_per_cm3": {"900 K": 1900000000000000.0}, "fermi_level_above_the_conduction_band_bottom_eV": {"300 K": [-0.07, -0.01, 0.09, 0.43], "600 K": [-0.2, -0.08, 0.07, 0.42], "900 K": [-0.35, -0.17, 0.03, 0.41]}, "conductivity_mass_in_electron_masses": {"300 K": [0.75, 0.76, 0.77, 0.88], "600 K": [0.77, 0.77, 0.78, 0.9], "900 K": [0.79, 0.79, 0.8, 0.92]}, "seebeck_mass_in_electron_masses": {"300 K": [0.8, 0.8, 0.8, 0.79], "600 K": [0.8, 0.8, 0.8, 0.81], "900 K": [0.8, 0.8, 0.8, 0.83]}, "highest_power_factor_over_relaxation_time_1e10_W_per_m_K2_s": {"300 K": 4.0, "600 K": 11, "900 K": 19}, "doping_at_that_power_factor_per_cm3": {"300 K": 6e+19, "600 K": 2e+20, "900 K": 3e+20}, "seebeck_coefficient_at_that_power_factor_microvolt_per_K": {"300 K": -133, "600 K": -138, "900 K": -138}, "gap_of_these_bands_eV": 1.81}, "structure": {"cell": {"a": 5.829, "b": 7.667, "c": 8.002}, "sites": [["Ca", "4a", 0, 0, 0], ["Cu", "4c", 0.25, 0.25, 0.25], ["As", "4e", 0, 0.25, 0.6052], ["O", "8h", 0, 0.0644, 0.713], ["O", "8i", 0.2453, 0.25, 0.4807]], "relaxed_in": "r²SCAN", "starting_structure": "a calculated one from the Alexandria database"}, "ground_state": {"method": "r²SCAN", "program": "dft", "energy_above_hull_meV_per_atom": 87, "magnetic_order": "none"}, "notes_on_the_results": {"notes": ["The bands have a gap of 1.81 eV, against a gap of 1.81 eV without spin–orbit coupling.", "Within 0.3 eV of their bottom, the conduction bands have minima at Γ (one valley).", "The undoped values hang on the gap, and the coefficient above all on the assumption that electrons and holes have the same relaxation time. At 900 K they hold only for a perfect crystal, since a real one's defects can outnumber so few carriers. At 900 K the coefficient can be tens of μV/K off, since the sums count no state over 18 kT from the Fermi level. At 300 and 600 K the gap is too wide for the sums to give them."]}, "run_times": {"this_property": ["r²SCAN+SOC single point with band energies, 3 runs (14 atoms, 45 k-points): from 24 s (bands at 51 k-points) to 44 s (bands at 99 k-points) on 16 vCPUs (Intel Xeon), summing to 97 s.", "BoltzTraP2, band interpolation and Boltzmann transport (14 atoms, 8 bands, 167 irreducible k-points): 6 s on 4 vCPUs (AMD EPYC).", "BoltzTraP2, band interpolation and search for valleys (14 atoms, 8 bands, 167 irreducible k-points): 3 s on 4 vCPUs (AMD EPYC).", "Together these used 26 vCPU-minutes."]}}